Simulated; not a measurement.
{"formula": "CrMnRhGe", "space_group": "F-43m", "property": "magnetic moments under pressure", "method": {"name": "r²SCAN, from cells of slightly less and more volume with the shape and atoms relaxed, at 0 K", "program": "dft", "known_error": "In our tests of r²SCAN on three strongly magnetic metals, the net moment's fall with pressure was within 12% of the measured one in two of them, but three times too small in YFe₂, and in 29 crystals whose d ln m/d ln V was 1 or more, another meta-GGA found no magnetic order in half, and typically differed by a factor of two in the rest."}, "notes": ["r²SCAN can give V, Cr or Mn moments that are too large, or that the real metal lacks, and may then make it far too soft. In one test, on ten metals in which a third or more of the atoms were of those elements and had at least 1 μB, three bulk moduli were 24 to 43% below the measured ones, and the rest within 18%.", "The remaining notes are on the crystal's structure and ground state.", "r²SCAN puts the magnetic metals Cr, Fe and Co too low in energy beside many of their compounds, so one that has been made can seem unstable, most of all where that element is among its competing phases.", "r²SCAN can give a metal moments that are too large, or that the real one lacks, and can choose the wrong order."], "values": {"log_moment_slope_with_log_volume": 1.1, "hydrostatic_bulk_modulus_GPa": 142}, "structure": {"cell": {"a": 6.029}, "sites": [["Cr", "4a", 0, 0, 0], ["Mn", "4c", 0.25, 0.25, 0.25], ["Rh", "4b", 0.5, 0.5, 0.5], ["Ge", "4d", 0.75, 0.75, 0.75]], "relaxed_in": "r²SCAN", "starting_structure": "a calculated one from the Alexandria database"}, "ground_state": {"method": "r²SCAN", "program": "dft", "energy_above_hull_meV_per_atom": 50, "magnetic_order": "ferrimagnetic"}, "notes_on_the_results": {"notes": ["With 2% less and more volume (steps of 0.02 in ln V), and the shape and atoms relaxed, in the same magnetic order, the pressure changes by +2.98 and −2.71 GPa, which is a bulk modulus of 142 GPa.", "The integral of the spin density's size, which is 1.89 μB per atom, changes by −2.26% when squeezed and by +2.13% when stretched, so d ln m/d ln V is 1.10. The net moment changes by +0.040 and −0.039 μB per formula unit."]}, "run_times": {"this_property": ["r²SCAN relaxation in a fixed cell, 3 runs (4 atoms, 16×16×16 k-mesh, spin-polarised, 1 step): 11 to 19 s each on 16 vCPUs (Intel Xeon), summing to 41 s."]}}